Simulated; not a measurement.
{"series": "On surfaces of Al₂O₃ that end in a halide, a metal atom takes 1 Br in exchange for the surface's halide", "what_changes": "the face or the site", "about": "These values are gathered from the members' own records, and the series may have further members that aren't given here. A pair of members is compared in the methods that have both. The methods disagree on it if two put it in opposite orders, each by more than any stated margin, and it's otherwise too close to tell if one is within that margin. Signs are counted likewise. A percentage is null where the mean size is within the margin. Agreement between methods doesn't show that they're right.", "quantities": [{"quantity": "the energy to take up the last ligand from its acid, in eV", "methods_and_checks": ["A model of a step in thermal atomic layer etching. Materials and reagents are varied systematically, so this pair needn't be a known or workable etch. Each value is the energy of its equation's right side less the left, so a large positive one is a very unfavourable step. What isn't in square brackets is a gas. Each gas is the one written molecule, though some would condense or form dimers, as those of Al and Ga do strongly. Plane-wave PAW DFT, with no zero-point terms. Learned potentials proposed the structures, r²SCAN+rVV10 converged them, and any other method is a single point on those. RPBE has no dispersion term, so can put a state that dispersion binds, as it does a large adsorbed molecule, far too high. This sort missed our check against the temperatures at which chlorosilanes and TiCl₄ begin to etch fluoride powders, which tests only an order. Over 17 cases, the energy of an atom's whole removal from one flat face in r²SCAN+rVV10 put 28 of 38 like pairs (74%) in the measured order, where the mark was 75% and chance gives 50%. Those cases rest on seven slabs, and no other ligand or sort of surface was tested. With two or more ligands on the atom, one search alone can miss a far lower form. "], "members": [{"member": "amorphous Al₂O₃ with 7.2 F per nm²", "note": "[surface] + HBr → [Al with 1 Br] + HF. The whole face can rebuild to a lower form. Its own record lists a doubt.", "r²SCAN+rVV10": 0.25, "HSE06-D3(BJ)": 0.09, "rev-vdW-DF2": 0.27, "RPBE": 0.33, "ωB97M-V": 0.21}, {"member": "fluorinated α-Al₂O₃(0001), with 10.2 F per nm²", "note": "[surface] + HBr → [Al with 1 Br] + HF. It starts from a rebuilt surface, 0.97 eV below the prepared one in r²SCAN+rVV10, in which the Al atom has moved 5.5 Å and has 3 F and 3 O as neighbours. Its own record lists a doubt.", "r²SCAN+rVV10": 0.17, "HSE06-D3(BJ)": -0.06, "rev-vdW-DF2": 0.14, "RPBE": 0.12, "ωB97M-V": 0.15}, {"member": "fluorinated α-Al₂O₃(0001), with 15.3 F per nm²", "note": "[surface] + HBr → [Al with 1 Br] + HF. Its own record lists a doubt.", "r²SCAN+rVV10": 1.44, "HSE06-D3(BJ)": 1.17, "rev-vdW-DF2": 1.4, "RPBE": 1.62, "ωB97M-V": 1.33}], "agreement": {"margin": 0.03, "all methods but RPBE": {"on_each_member's_sign": {"agree": 2, "disagree": 1}, "on_each_pair's_order": {"agree": 3, "disagree": 0}}, "all methods": {"on_each_member's_sign": {"agree": 2, "disagree": 1}, "on_each_pair's_order": {"agree": 3, "disagree": 0}}, "HSE06-D3(BJ) against r²SCAN+rVV10": {"on_each_member's_sign": {"agree": 2, "disagree": 1}, "on_each_pair's_order": {"agree": 3, "disagree": 0}, "mean_difference": -0.22, "mean_absolute_difference_as_percent_of_the_mean_size": 35.5, "mean_absolute_difference_in_changes_between_members_as_percent_of_their_mean_size": 8.7}, "rev-vdW-DF2 against r²SCAN+rVV10": {"on_each_member's_sign": {"agree": 3, "disagree": 0}, "on_each_pair's_order": {"agree": 3, "disagree": 0}, "mean_difference": -0.0167, "mean_absolute_difference_as_percent_of_the_mean_size": 4.8, "mean_absolute_difference_in_changes_between_members_as_percent_of_their_mean_size": 4.7}, "ωB97M-V against r²SCAN+rVV10": {"on_each_member's_sign": {"agree": 3, "disagree": 0}, "on_each_pair's_order": {"agree": 3, "disagree": 0}, "mean_difference": -0.0567, "mean_absolute_difference_as_percent_of_the_mean_size": 9.1, "mean_absolute_difference_in_changes_between_members_as_percent_of_their_mean_size": 7.1}, "RPBE against r²SCAN+rVV10": {"on_each_member's_sign": {"agree": 3, "disagree": 0}, "on_each_pair's_order": {"agree": 3, "disagree": 0}, "mean_difference": 0.07, "mean_absolute_difference_as_percent_of_the_mean_size": 16.7, "mean_absolute_difference_in_changes_between_members_as_percent_of_their_mean_size": 18.1}}}, {"quantity": "the energy for the atom to leave with its ligands, in eV", "methods_and_checks": ["A model of a step in thermal atomic layer etching. Materials and reagents are varied systematically, so this pair needn't be a known or workable etch. Each value is the energy of its equation's right side less the left, so a large positive one is a very unfavourable step. What isn't in square brackets is a gas. Each gas is the one written molecule, though some would condense or form dimers, as those of Al and Ga do strongly. Plane-wave PAW DFT, with no zero-point terms. Learned potentials proposed the structures, r²SCAN+rVV10 converged them, and any other method is a single point on those. RPBE has no dispersion term, so can put a state that dispersion binds, as it does a large adsorbed molecule, far too high. This sort missed our check against the temperatures at which chlorosilanes and TiCl₄ begin to etch fluoride powders, which tests only an order. Over 17 cases, the energy of an atom's whole removal from one flat face in r²SCAN+rVV10 put 28 of 38 like pairs (74%) in the measured order, where the mark was 75% and chance gives 50%. Those cases rest on seven slabs, and no other ligand or sort of surface was tested. With two or more ligands on the atom, one search alone can miss a far lower form. "], "members": [{"member": "amorphous Al₂O₃ with 7.2 F per nm²", "note": "[Al with 1 Br] → [vacancy] + AlF₂Br. The whole face can rebuild to a lower form. Its own record lists a doubt.", "r²SCAN+rVV10": 3.29, "HSE06-D3(BJ)": 3.26, "rev-vdW-DF2": 2.74, "RPBE": 1.62, "ωB97M-V": 3.16}, {"member": "fluorinated α-Al₂O₃(0001), with 10.2 F per nm²", "note": "[Al with 1 Br] → [vacancy] + AlF₂Br. It starts from a rebuilt surface, 0.97 eV below the prepared one in r²SCAN+rVV10, in which the Al atom has moved 5.5 Å and has 3 F and 3 O as neighbours. Its own record lists a doubt.", "r²SCAN+rVV10": 4.5, "HSE06-D3(BJ)": 4.49, "rev-vdW-DF2": 4.0, "RPBE": 2.93, "ωB97M-V": 4.36}, {"member": "fluorinated α-Al₂O₃(0001), with 15.3 F per nm²", "note": "[Al with 1 Br] → [vacancy] + AlF₂Br. Its own record lists a doubt.", "r²SCAN+rVV10": 3.63, "HSE06-D3(BJ)": 3.57, "rev-vdW-DF2": 2.85, "RPBE": 1.02, "ωB97M-V": 3.55}], "agreement": {"margin": 0.03, "all methods but RPBE": {"on_each_member's_sign": {"agree": 3, "disagree": 0}, "on_each_pair's_order": {"agree": 3, "disagree": 0}}, "all methods": {"on_each_member's_sign": {"agree": 3, "disagree": 0}, "on_each_pair's_order": {"agree": 2, "disagree": 1}}, "HSE06-D3(BJ) against r²SCAN+rVV10": {"on_each_member's_sign": {"agree": 3, "disagree": 0}, "on_each_pair's_order": {"agree": 3, "disagree": 0}, "mean_difference": -0.0333, "mean_absolute_difference_as_percent_of_the_mean_size": 0.9, "mean_absolute_difference_in_changes_between_members_as_percent_of_their_mean_size": 4.1}, "rev-vdW-DF2 against r²SCAN+rVV10": {"on_each_member's_sign": {"agree": 3, "disagree": 0}, "on_each_pair's_order": {"agree": 3, "disagree": 0}, "mean_difference": -0.61, "mean_absolute_difference_as_percent_of_the_mean_size": 16.0, "mean_absolute_difference_in_changes_between_members_as_percent_of_their_mean_size": 23.1}, "ωB97M-V against r²SCAN+rVV10": {"on_each_member's_sign": {"agree": 3, "disagree": 0}, "on_each_pair's_order": {"agree": 3, "disagree": 0}, "mean_difference": -0.117, "mean_absolute_difference_as_percent_of_the_mean_size": 3.1, "mean_absolute_difference_in_changes_between_members_as_percent_of_their_mean_size": 5.0}, "RPBE against r²SCAN+rVV10": {"on_each_member's_sign": {"agree": 3, "disagree": 0}, "on_each_pair's_order": {"agree": 2, "disagree": 1}, "mean_difference": -1.95, "mean_absolute_difference_as_percent_of_the_mean_size": 51.2, "mean_absolute_difference_in_changes_between_members_as_percent_of_their_mean_size": 86.0}}}, {"quantity": "the energy of the whole removal from this site, in eV", "methods_and_checks": ["A model of a step in thermal atomic layer etching. Materials and reagents are varied systematically, so this pair needn't be a known or workable etch. Each value is the energy of its equation's right side less the left, so a large positive one is a very unfavourable step. What isn't in square brackets is a gas. Each gas is the one written molecule, though some would condense or form dimers, as those of Al and Ga do strongly. Plane-wave PAW DFT, with no zero-point terms. Learned potentials proposed the structures, r²SCAN+rVV10 converged them, and any other method is a single point on those. RPBE has no dispersion term, so can put a state that dispersion binds, as it does a large adsorbed molecule, far too high. This sort missed our check against the temperatures at which chlorosilanes and TiCl₄ begin to etch fluoride powders, which tests only an order. Over 17 cases, the energy of an atom's whole removal from one flat face in r²SCAN+rVV10 put 28 of 38 like pairs (74%) in the measured order, where the mark was 75% and chance gives 50%. Those cases rest on seven slabs, and no other ligand or sort of surface was tested. With two or more ligands on the atom, one search alone can miss a far lower form. "], "members": [{"member": "amorphous Al₂O₃ with 7.2 F per nm²", "note": "[surface] + HBr → [vacancy] + AlF₂Br + HF. The whole face can rebuild to a lower form. Its own record lists a doubt.", "r²SCAN+rVV10": 3.54, "HSE06-D3(BJ)": 3.35, "rev-vdW-DF2": 3.01, "RPBE": 1.94, "ωB97M-V": 3.37}, {"member": "fluorinated α-Al₂O₃(0001), with 10.2 F per nm²", "note": "[surface] + HBr → [vacancy] + AlF₂Br + HF. It starts from a rebuilt surface, 0.97 eV below the prepared one in r²SCAN+rVV10, in which the Al atom has moved 5.5 Å and has 3 F and 3 O as neighbours. Its own record lists a doubt.", "r²SCAN+rVV10": 4.67, "HSE06-D3(BJ)": 4.43, "rev-vdW-DF2": 4.13, "RPBE": 3.05, "ωB97M-V": 4.51}, {"member": "fluorinated α-Al₂O₃(0001), with 15.3 F per nm²", "note": "[surface] + HBr → [vacancy] + AlF₂Br + HF. Its own record lists a doubt.", "r²SCAN+rVV10": 5.07, "HSE06-D3(BJ)": 4.74, "rev-vdW-DF2": 4.25, "RPBE": 2.64, "ωB97M-V": 4.88}], "agreement": {"margin": 0.03, "all methods but RPBE": {"on_each_member's_sign": {"agree": 3, "disagree": 0}, "on_each_pair's_order": {"agree": 3, "disagree": 0}}, "all methods": {"on_each_member's_sign": {"agree": 3, "disagree": 0}, "on_each_pair's_order": {"agree": 2, "disagree": 1}}, "HSE06-D3(BJ) against r²SCAN+rVV10": {"on_each_member's_sign": {"agree": 3, "disagree": 0}, "on_each_pair's_order": {"agree": 3, "disagree": 0}, "mean_difference": -0.253, "mean_absolute_difference_as_percent_of_the_mean_size": 5.7, "mean_absolute_difference_in_changes_between_members_as_percent_of_their_mean_size": 9.2}, "rev-vdW-DF2 against r²SCAN+rVV10": {"on_each_member's_sign": {"agree": 3, "disagree": 0}, "on_each_pair's_order": {"agree": 3, "disagree": 0}, "mean_difference": -0.63, "mean_absolute_difference_as_percent_of_the_mean_size": 14.2, "mean_absolute_difference_in_changes_between_members_as_percent_of_their_mean_size": 19.0}, "ωB97M-V against r²SCAN+rVV10": {"on_each_member's_sign": {"agree": 3, "disagree": 0}, "on_each_pair's_order": {"agree": 3, "disagree": 0}, "mean_difference": -0.173, "mean_absolute_difference_as_percent_of_the_mean_size": 3.9, "mean_absolute_difference_in_changes_between_members_as_percent_of_their_mean_size": 2.0}, "RPBE against r²SCAN+rVV10": {"on_each_member's_sign": {"agree": 3, "disagree": 0}, "on_each_pair's_order": {"agree": 2, "disagree": 1}, "mean_difference": -1.88, "mean_absolute_difference_as_percent_of_the_mean_size": 42.5, "mean_absolute_difference_in_changes_between_members_as_percent_of_their_mean_size": 54.2}}}, {"quantity": "the energy to take up the last ligand from another reagent, in eV", "methods_and_checks": ["A model of a step in thermal atomic layer etching. Materials and reagents are varied systematically, so this pair needn't be a known or workable etch. Each value is the energy of its equation's right side less the left, so a large positive one is a very unfavourable step. What isn't in square brackets is a gas. Each gas is the one written molecule, though some would condense or form dimers, as those of Al and Ga do strongly. Plane-wave PAW DFT, with no zero-point terms. Learned potentials proposed the structures, r²SCAN+rVV10 converged them, and any other method is a single point on those. RPBE has no dispersion term, so can put a state that dispersion binds, as it does a large adsorbed molecule, far too high. This sort missed our check against the temperatures at which chlorosilanes and TiCl₄ begin to etch fluoride powders, which tests only an order. Over 17 cases, the energy of an atom's whole removal from one flat face in r²SCAN+rVV10 put 28 of 38 like pairs (74%) in the measured order, where the mark was 75% and chance gives 50%. Those cases rest on seven slabs, and no other ligand or sort of surface was tested. With two or more ligands on the atom, one search alone can miss a far lower form. "], "members": [{"member": "amorphous Al₂O₃ with 7.2 F per nm²", "note": "[surface] + SiBr₄ → [Al with 1 Br] + SiFBr₃. The whole face can rebuild to a lower form. Its own record lists a doubt.", "r²SCAN+rVV10": -0.3, "HSE06-D3(BJ)": -0.31, "rev-vdW-DF2": -0.22, "RPBE": -0.13, "ωB97M-V": -0.33}, {"member": "fluorinated α-Al₂O₃(0001), with 10.2 F per nm²", "note": "[surface] + SiBr₄ → [Al with 1 Br] + SiFBr₃. It starts from a rebuilt surface, 0.97 eV below the prepared one in r²SCAN+rVV10, in which the Al atom has moved 5.5 Å and has 3 F and 3 O as neighbours. Its own record lists a doubt.", "r²SCAN+rVV10": -0.38, "HSE06-D3(BJ)": -0.47, "rev-vdW-DF2": -0.34, "RPBE": -0.34, "ωB97M-V": -0.38}, {"member": "fluorinated α-Al₂O₃(0001), with 15.3 F per nm²", "note": "[surface] + SiBr₄ → [Al with 1 Br] + SiFBr₃. Its own record lists a doubt.", "r²SCAN+rVV10": 0.89, "HSE06-D3(BJ)": 0.76, "rev-vdW-DF2": 0.92, "RPBE": 1.16, "ωB97M-V": 0.8}], "agreement": {"margin": 0.03, "all methods but RPBE": {"on_each_member's_sign": {"agree": 3, "disagree": 0}, "on_each_pair's_order": {"agree": 3, "disagree": 0}}, "all methods": {"on_each_member's_sign": {"agree": 3, "disagree": 0}, "on_each_pair's_order": {"agree": 3, "disagree": 0}}, "HSE06-D3(BJ) against r²SCAN+rVV10": {"on_each_member's_sign": {"agree": 3, "disagree": 0}, "on_each_pair's_order": {"agree": 3, "disagree": 0}, "mean_difference": -0.0767, "mean_absolute_difference_as_percent_of_the_mean_size": 14.6, "mean_absolute_difference_in_changes_between_members_as_percent_of_their_mean_size": 9.4}, "rev-vdW-DF2 against r²SCAN+rVV10": {"on_each_member's_sign": {"agree": 3, "disagree": 0}, "on_each_pair's_order": {"agree": 3, "disagree": 0}, "mean_difference": 0.05, "mean_absolute_difference_as_percent_of_the_mean_size": 9.6, "mean_absolute_difference_in_changes_between_members_as_percent_of_their_mean_size": 3.9}, "ωB97M-V against r²SCAN+rVV10": {"on_each_member's_sign": {"agree": 3, "disagree": 0}, "on_each_pair's_order": {"agree": 3, "disagree": 0}, "mean_difference": -0.04, "mean_absolute_difference_as_percent_of_the_mean_size": 7.6, "mean_absolute_difference_in_changes_between_members_as_percent_of_their_mean_size": 7.1}, "RPBE against r²SCAN+rVV10": {"on_each_member's_sign": {"agree": 3, "disagree": 0}, "on_each_pair's_order": {"agree": 3, "disagree": 0}, "mean_difference": 0.16, "mean_absolute_difference_as_percent_of_the_mean_size": 30.6, "mean_absolute_difference_in_changes_between_members_as_percent_of_their_mean_size": 18.1}}}, {"quantity": "the energy of the whole removal from this site by that reagent, in eV", "methods_and_checks": ["A model of a step in thermal atomic layer etching. Materials and reagents are varied systematically, so this pair needn't be a known or workable etch. Each value is the energy of its equation's right side less the left, so a large positive one is a very unfavourable step. What isn't in square brackets is a gas. Each gas is the one written molecule, though some would condense or form dimers, as those of Al and Ga do strongly. Plane-wave PAW DFT, with no zero-point terms. Learned potentials proposed the structures, r²SCAN+rVV10 converged them, and any other method is a single point on those. RPBE has no dispersion term, so can put a state that dispersion binds, as it does a large adsorbed molecule, far too high. This sort missed our check against the temperatures at which chlorosilanes and TiCl₄ begin to etch fluoride powders, which tests only an order. Over 17 cases, the energy of an atom's whole removal from one flat face in r²SCAN+rVV10 put 28 of 38 like pairs (74%) in the measured order, where the mark was 75% and chance gives 50%. Those cases rest on seven slabs, and no other ligand or sort of surface was tested. With two or more ligands on the atom, one search alone can miss a far lower form. "], "members": [{"member": "amorphous Al₂O₃ with 7.2 F per nm²", "note": "[surface] + SiBr₄ → [vacancy] + AlF₂Br + SiFBr₃. The whole face can rebuild to a lower form. Its own record lists a doubt.", "r²SCAN+rVV10": 2.99, "HSE06-D3(BJ)": 2.95, "rev-vdW-DF2": 2.52, "RPBE": 1.49, "ωB97M-V": 2.83}, {"member": "fluorinated α-Al₂O₃(0001), with 10.2 F per nm²", "note": "[surface] + SiBr₄ → [vacancy] + AlF₂Br + SiFBr₃. It starts from a rebuilt surface, 0.97 eV below the prepared one in r²SCAN+rVV10, in which the Al atom has moved 5.5 Å and has 3 F and 3 O as neighbours. Its own record lists a doubt.", "r²SCAN+rVV10": 4.12, "HSE06-D3(BJ)": 4.02, "rev-vdW-DF2": 3.65, "RPBE": 2.59, "ωB97M-V": 3.98}, {"member": "fluorinated α-Al₂O₃(0001), with 15.3 F per nm²", "note": "[surface] + SiBr₄ → [vacancy] + AlF₂Br + SiFBr₃. Its own record lists a doubt.", "r²SCAN+rVV10": 4.52, "HSE06-D3(BJ)": 4.34, "rev-vdW-DF2": 3.77, "RPBE": 2.18, "ωB97M-V": 4.35}], "agreement": {"margin": 0.03, "all methods but RPBE": {"on_each_member's_sign": {"agree": 3, "disagree": 0}, "on_each_pair's_order": {"agree": 3, "disagree": 0}}, "all methods": {"on_each_member's_sign": {"agree": 3, "disagree": 0}, "on_each_pair's_order": {"agree": 2, "disagree": 1}}, "HSE06-D3(BJ) against r²SCAN+rVV10": {"on_each_member's_sign": {"agree": 3, "disagree": 0}, "on_each_pair's_order": {"agree": 3, "disagree": 0}, "mean_difference": -0.107, "mean_absolute_difference_as_percent_of_the_mean_size": 2.8, "mean_absolute_difference_in_changes_between_members_as_percent_of_their_mean_size": 9.2}, "rev-vdW-DF2 against r²SCAN+rVV10": {"on_each_member's_sign": {"agree": 3, "disagree": 0}, "on_each_pair's_order": {"agree": 3, "disagree": 0}, "mean_difference": -0.563, "mean_absolute_difference_as_percent_of_the_mean_size": 14.5, "mean_absolute_difference_in_changes_between_members_as_percent_of_their_mean_size": 18.3}, "ωB97M-V against r²SCAN+rVV10": {"on_each_member's_sign": {"agree": 3, "disagree": 0}, "on_each_pair's_order": {"agree": 3, "disagree": 0}, "mean_difference": -0.157, "mean_absolute_difference_as_percent_of_the_mean_size": 4.0, "mean_absolute_difference_in_changes_between_members_as_percent_of_their_mean_size": 2.0}, "RPBE against r²SCAN+rVV10": {"on_each_member's_sign": {"agree": 3, "disagree": 0}, "on_each_pair's_order": {"agree": 2, "disagree": 1}, "mean_difference": -1.79, "mean_absolute_difference_as_percent_of_the_mean_size": 46.2, "mean_absolute_difference_in_changes_between_members_as_percent_of_their_mean_size": 54.9}}}]}